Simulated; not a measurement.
{"formula": "Sr4Ag3Al", "space_group": "Pmm2", "property": "Bader charges", "method": {"name": "r²SCAN, with Bader's analysis of the density", "program": "our DFT code", "known_error": "In our tests on over 100 crystals, our DFT code's and VASP's mean charges of an element differed by 0.01 e in the median, and by about 0.3 e at most, in perchlorates, where our DFT code's match a calculation with all the electrons."}, "notes": ["Sites are numbered by element in the order of the structure's list, and are given only where an element's atoms differ by 0.05 e or more.", "A Bader charge is not an oxidation state: in a salt it's usually smaller, and in an alloy it also counts how the atoms share the space.", "Our own script averages the atoms' charges, and gives any maximum of the density on a bond between two like atoms of a non-metal or metalloid to those atoms.", "Electrons between the atoms, as in an electride, count as an atom's unless the density has a maximum there."], "structure": {"cell": {"a": 4.53, "b": 4.75, "c": 11.984}, "sites": [["Sr", "1a", 0, 0, 0], ["Sr", "1b", 0, 0.5, 0.2882], ["Sr", "1c", 0.5, 0, 0.5034], ["Sr", "1d", 0.5, 0.5, 0.7833], ["Ag", "1a", 0, 0, 0.7087], ["Ag", "1b", 0, 0.5, 0.576], ["Ag", "1c", 0.5, 0, 0.1973], ["Al", "1d", 0.5, 0.5, 0.0838]], "relaxed_in": "r²SCAN", "starting_structure": "a calculated one from the Alexandria database"}, "values": {"mean_charges_e": {"Sr": 1.27, "Ag": -1.4, "Al": -0.88}, "charges_of_unlike_sites_e": {"Ag1": -1.25, "Ag2": -1.29, "Ag3": -1.67}, "mean_basin_volumes_Å3": {"Sr": 24.0, "Ag": 41.0, "Al": 38.9}}, "ground_state": {"method": "r²SCAN", "program": "our DFT code", "energy_above_hull_meV_per_atom": 36, "magnetic_order": "none"}, "run_times": {"this_property": ["Our DFT code, r²SCAN single point with Bader charges (8 atoms, 336 k-points, spin-polarised): 55 s on 16 vCPUs (AMD EPYC)."]}}